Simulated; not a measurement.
{"formula": "C12H19Cl3O3Si2", "space_group": "P-1", "property": "relaxed structure and formation energy", "method": {"name": "r²SCAN+rVV10", "program": "dft", "known_error": "On molecular and organic crystals with hydrogen in our tests, none with a Hubbard U, it put 14 formation energies 0.1 eV per atom below their measured enthalpies, and made volumes 5% too small, on average. Its competing phases and elements may have used any of our builds. Put on one zero, their energies agreed within 0.13 meV per atom in nine of ten, but about one magnetic run in fifty ended in another state."}, "notes": ["The hull is built from a list of measured and predicted phases of these elements, in the same method. Most of those were relaxed by a learned potential and then loosely by DFT, which in a few left the potential's cell as it was.", "The formation energy leaves out zero-point energy, which matters with so much hydrogen.", "The cohesive energy is relative to free atoms, and not to free molecules.", "An organic compound can lie far above the hull and still keep, since its bonds change only over high barriers.", "The groups are judged by their atoms' distances, and leave out bonds to metals.", "A label such as H1 counts that element's sites, in the structure's order.", "Our list of phases has no other structure of this formula, so none was compared.", "In a crystal of molecules, the gap in r²SCAN+rVV10 was typically 35 to 45% narrower than by G₀W₀ in our tests."], "structure": {"cell": {"a": 7.905, "b": 8.637, "c": 12.721, "alpha": 104.66, "beta": 100.3, "gamma": 97.95}, "sites": [["H", "2i", -0.0118, 0.413, 0.077], ["H", "2i", 0.0367, 0.8834, 0.4224], ["H", "2i", 0.1014, 0.135, 0.7426], ["H", "2i", 0.1065, 0.2641, 0.0223], ["H", "2i", 0.1951, 0.3115, 0.7091], ["H", "2i", 0.2133, 0.3126, 0.8512], ["H", "2i", 0.1847, 0.429, 0.5371], ["H", "2i", 0.2228, 0.2268, 0.4901], ["H", "2i", 0.2553, 0.7118, 0.081], ["H", "2i", 0.3123, 0.5482, -0.0126], ["H", "2i", 0.3193, 0.3857, 0.4397], ["H", "2i", 0.3846, 0.1133, 0.756], ["H", "2i", 0.3929, 0.5612, 0.8095], ["H", "2i", 0.4256, 0.9115, 0.726], ["H", "2i", 0.4749, 0.686, 0.0957], ["H", "2i", 0.4549, 0.269, 0.0971], ["H", "2i", 0.4785, 0.3078, 0.243], ["H", "2i", 0.46, 0.1833, 0.4257], ["H", "2i", 0.4612, 0.9393, 0.326], ["Si", "2i", -0.0066, 0.2084, 0.1722], ["Si", "2i", 0.3039, 0.4912, 0.1698], ["C", "2i", 0.0876, 0.3438, 0.0999], ["C", "2i", 0.1292, 0.2681, 0.7678], ["C", "2i", 0.1461, 0.8217, 0.416], ["C", "2i", 0.1551, 0.7082, 0.3189], ["C", "2i", 0.2803, 0.3566, 0.5117], ["C", "2i", 0.2867, 0.8604, 0.5077], ["C", "2i", 0.2976, 0.6281, 0.3089], ["C", "2i", 0.3391, 0.6209, 0.0746], ["C", "2i", 0.4154, 0.0165, 0.6937], ["C", "2i", 0.4311, 0.7851, 0.5035], ["C", "2i", 0.4348, 0.6718, 0.4042], ["C", "2i", 0.477, 0.365, 0.1757], ["O", "2i", 0.0259, 0.6685, 0.2245], ["O", "2i", 0.274, 0.9765, 0.5986], ["O", "2i", 0.4247, 0.4011, 0.6054], ["Cl", "2i", 0.0808, 0.6711, 0.6886], ["Cl", "2i", 0.1652, 0.0688, 0.2209], ["Cl", "2i", 0.2268, 0.953, 0.9286]], "relaxed_in": "r²SCAN+rVV10", "before_relaxation": {"source": "a measured one from the Crystallography Open Database", "space_group": "P-1", "cell": {"a": 8.095, "b": 8.786, "c": 13.272, "alpha": 106.4, "beta": 100.51, "gamma": 97.4}, "sites": [["H", "2i", 0.0034, 0.4058, 0.0889], ["H", "2i", 0.0547, 0.8703, 0.4199], ["H", "2i", 0.0917, 0.1483, 0.7414], ["H", "2i", 0.1034, 0.2712, 0.0364], ["H", "2i", 0.1739, 0.3039, 0.7148], ["H", "2i", 0.1992, 0.3044, 0.8373], ["H", "2i", 0.1992, 0.4238, 0.5382], ["H", "2i", 0.2387, 0.2455, 0.4978], ["H", "2i", 0.2455, 0.6863, 0.0833], ["H", "2i", 0.3136, 0.5445, 0.0064], ["H", "2i", 0.3265, 0.386, 0.459], ["H", "2i", 0.3834, 0.0884, 0.7489], ["H", "2i", 0.4139, 0.5615, 0.8104], ["H", "2i", 0.4207, 0.9092, 0.7089], ["H", "2i", 0.4456, 0.6818, 0.1043], ["H", "2i", 0.4559, 0.2864, 0.102], ["H", "2i", 0.4709, 0.3135, 0.228], ["H", "2i", 0.4786, 0.1934, 0.44], ["H", "2i", 0.4842, 0.95, 0.3266], ["Si", "2i", 0.0007, 0.2105, 0.1747], ["Si", "2i", 0.3023, 0.4905, 0.1715], ["C", "2i", 0.0906, 0.3419, 0.1061], ["C", "2i", 0.1199, 0.2667, 0.7661], ["C", "2i", 0.1515, 0.8204, 0.4151], ["C", "2i", 0.1601, 0.71, 0.3194], ["C", "2i", 0.2871, 0.3611, 0.5192], ["C", "2i", 0.2879, 0.8568, 0.5043], ["C", "2i", 0.2995, 0.6289, 0.3081], ["C", "2i", 0.3301, 0.6157, 0.0805], ["C", "2i", 0.4088, 0.0072, 0.689], ["C", "2i", 0.4296, 0.7825, 0.4986], ["C", "2i", 0.4331, 0.6723, 0.401], ["C", "2i", 0.4742, 0.3676, 0.173], ["O", "2i", 0.0334, 0.6699, 0.2266], ["O", "2i", 0.2723, 0.9691, 0.5953], ["O", "2i", 0.429, 0.4023, 0.6108], ["Cl", "2i", 0.0677, 0.6682, 0.6892], ["Cl", "2i", 0.167, 0.072, 0.2191], ["Cl", "2i", 0.2164, 0.947, 0.9234]]}}, "values": {"formation_energy_eV_per_atom": -0.373, "energy_above_hull_meV_per_atom": 258, "cohesive_energy_eV_per_atom": 4.45, "band_gap_eV": 4.12, "gap_is_direct": false, "least_direct_gap_eV": 4.15, "density_g_per_cm3": 1.53, "volume_Å3_per_atom": 10.4, "magnetic_order": "none", "covalent_groups_of_non_metals_per_formula_unit": {"C12H19Cl3O3Si2": 1}, "dimensions_of_bonding": 0, "is_polar": false, "nearest_neighbours_Å": {"H–C": 1.08, "C–O": 1.35, "C–C": 1.39, "Si–C": 1.82, "Si–Cl": 2.04}, "neighbours": {"H1, H2, H3, H4, H5, H6, H7, H8, H9, H10, H11, H12, H13, H14, H15, H16, H17, H18 and H19": "1 C at 1.08 to 1.10 Å", "Si1": "1 C at 1.82 Å and 3 Cl (1 at 2.04, 1 at 2.05 and 1 at 2.06 Å) [SiCCl₃ tetrahedron, angles 106 to 113°]", "Si2": "4 C (1 at 1.87, 2 at 1.88 and 1 at 1.90 Å) [SiC₄ tetrahedron, angles 106 to 114°]", "C1": "2 H at 1.09 and 1.10 Å (107° apart) and 2 Si at 1.82 and 1.90 Å (Si–C–Si 120°)", "C2, C5 and C9": "3 H at 1.09 Å and 1 O at 1.42 Å", "C3 and C10": "1 H at 1.08 Å and 2 C at 1.39 to 1.40 Å (C–C–C 118 to 119°)", "C4, C6 and C11": "1 O at 1.35 to 1.36 Å and 2 C at 1.39 to 1.41 Å", "C7": "2 C at 1.40 and 1.41 Å (116° apart) and 1 Si at 1.88 Å", "C8 and C12": "3 H at 1.09 Å and 1 Si at 1.87 to 1.88 Å", "O1, O2 and O3": "2 C at 1.35 to 1.42 Å (117 to 118° apart)", "Cl1, Cl2 and Cl3": "1 Si at 2.04 to 2.06 Å"}, "shortest_distances_of_other_pairs_Å": {"Si–Si": 3.22}, "lowest_mixture_of_other_formulas": [{"formula": "CH4", "space_group": "I-43m", "share_of_atoms": 0.577, "formation_energy_eV_per_atom": -0.258, "structure_is_from": "the Materials Project"}, {"formula": "C", "share_of_atoms": 0.192}, {"formula": "SiO2", "space_group": "P3_221", "share_of_atoms": 0.103, "formation_energy_eV_per_atom": -3.055, "structure_is_from": "the Materials Project"}, {"formula": "SiCl4", "space_group": "P2_1/c", "share_of_atoms": 0.086, "formation_energy_eV_per_atom": -1.5, "structure_is_from": "the Materials Project"}, {"formula": "(H3O)Cl", "space_group": "R3m", "share_of_atoms": 0.043, "formation_energy_eV_per_atom": -0.969, "structure_is_from": "the Materials Project"}], "energy_above_that_mixture_meV_per_atom": 258}, "measured": ["Measured at 173 K: a = 8.095 Å, b = 8.786 Å, c = 13.272 Å, α = 106.40°, β = 100.51° and γ = 97.40° (Laskowski et al., Organometallics, 2013; COD 4089446). The relaxed volume is 7.2% smaller. In the measured cell, the relaxed fractional coordinates put every atom but H within 0.13 Å of its measured place, and every H within 0.29 Å. A measured place of H is often rough, above all where it was found with X-rays, which hardly see H and put it too near the atom that it is bonded to."], "notes_on_the_results": {"notes": ["DFT reaches this structure both by itself and after a learned potential has taken the relaxation's first steps. No distortion of lower symmetry was looked for, except any that an order of spins or orbitals brings, so the crystal may be unstable against one.", "Its volume ends 7% smaller than in the measured structure from which it began. The calculation leaves out thermal and zero-point expansion.", "The strongest bonds, judged by their lengths, form separate H₁₉Si₂C₁₂O₃Cl₃ groups, and the shortest contact between those is H–H at 2.20 Å. Between atoms other than H it is C–O at 3.35 Å.", "The formation energy is relative to H₂ molecules, diamond Si, graphite, O₂ molecules and Cl₂ molecules.", "No moments survive from a start with parallel spins.", "The band gap is indirect, from the zone-boundary point k = (0.5, −0.5, 0.5) to a point near k = (0.07, 0.35, −0.17). The least direct gap lies at the zone-boundary point k = (0.5, −0.5, 0.5). Here k is in the reciprocal axes of the conventional cell."]}, "run_times": {"relaxation_and_ground_state": ["The learned potential PET-MAD, first guess at the structure, which DFT may not use (78 atoms): 52 s on 4 vCPUs (AMD EPYC).", "r²SCAN+rVV10 single point, 2 runs (78 atoms, 12 k-points, spin-polarised): 12 to 43 s each on 16 vCPUs.", "r²SCAN+rVV10 relaxation, 4 runs (78 atoms): from 17 s (18 k-points, 2 steps) to 1.8 min (12 k-points, 13 steps) on 16 vCPUs, summing to 3.0 min.", "r²SCAN+rVV10 single point with band energies, 2 runs (78 atoms, 18 k-points): 35 s (bands at 65 k-points) and 66 s (bands at 47 k-points) on 16 vCPUs.", "Together these used 93 vCPU-minutes."]}}